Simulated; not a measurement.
{"formula": "KYS2", "space_group": "R-3m", "property": "band gap under pressure", "method": {"name": "r²SCAN+rVV10, from cells of slightly less and more volume with the shape and atoms relaxed, at 0 K", "program": "dft", "known_error": "In our tests of r²SCAN on nine mostly stiff crystals without moments, the gap's dE/d ln V was on average 1.0 eV from the measured one and its dE/dP 7 meV per GPa, though a soft crystal's error per GPa can be many times that."}, "notes": ["The remaining notes are on the crystal's structure and ground state.", "The gap in r²SCAN+rVV10 is typically 20 to 30% too narrow, by our tests."], "values": {"gap_slope_with_pressure_meV_per_GPa": -42.2, "gap_slope_with_log_volume_eV": 2.07, "least_direct_gap_slope_with_log_volume_eV": 2.06, "hydrostatic_bulk_modulus_GPa": 49.0}, "structure": {"cell": {"a": 4.025, "c": 21.805}, "sites": [["K", "3a", 0, 0, 0], ["Y", "3b", 0, 0, 0.5], ["S", "6c", 0, 0, 0.2348]], "relaxed_in": "r²SCAN+rVV10", "starting_structure": "a measured one from the Crystallography Open Database"}, "ground_state": {"method": "r²SCAN+rVV10", "program": "dft", "energy_above_hull_meV_per_atom": 0, "band_gap_eV": 2.67, "magnetic_order": "none"}, "notes_on_the_results": {"notes": ["With 2% less and more volume (steps of 0.02 in ln V), and the shape and atoms relaxed, the pressure changes by +1.02 and −0.94 GPa, which is a bulk modulus of 49.0 GPa. Each 1% of volume changes a by 0.29% and c by 0.41%.", "The r²SCAN+rVV10 gap changes by −43 meV when squeezed and by +40 meV when stretched, so dE/d ln V is 2.07 eV and dE/dP is −42.2 meV per GPa.", "The least direct gap changes by −43 meV when squeezed and by +40 meV when stretched, so its dE/d ln V is 2.06 eV and its dE/dP is −42.0 meV per GPa."]}, "run_times": {"this_property": ["r²SCAN+rVV10 relaxation in a fixed cell, 5 runs (4 atoms, 400 k-points): from 8 s (1 step) to 12 s (3 steps) on 4 vCPUs (AMD EPYC), summing to 50 s.", "r²SCAN+rVV10 single point with band energies, 3 runs (4 atoms, 108 k-points, bands at 39 k-points): 6 to 8 s each on 4 vCPUs (AMD EPYC), summing to 21 s.", "Together these used 4.7 vCPU-minutes."]}}